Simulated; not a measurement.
{"formula": "BaAg2SiTe2S2", "space_group": "C2", "property": "orbital make-up of the electronic states", "method": {"name": "r²SCAN+rVV10, with Löwdin's projections of the states", "program": "our DFT code", "known_error": "In our tests on 61 crystals, our DFT code and VASP agreed within 0.05 eV on a centre and 1 point on a share nine times in ten, but another choice of orbitals often changes a share by 10 to 60% of itself, and typically moves a centre by 0.1 eV, or by 0.3 for an early metal's d and 0.7 for a metal's p."}, "notes": ["Our DFT code projects the states on free atoms' orbitals, made orthogonal by Löwdin's method, and our own script averages over energy, so counts and shares are approximate.", "A shell's centre is the mean energy of the middle 80% of its filled states, over all its element's atoms, and its marks are the means around their 10% and 90% points. Its count includes its share of the bonds, so a formally empty shell has one too.", "The shares of the highest filled and the lowest empty state are means over any states that are degenerate with them. Those within 0.3 eV can differ, since a flatter band nearby can outweigh that state.", "The empty d shell of Ba is projected on for the shares, and not for the counts.", "The d shell of Ba is wide enough to take in part of the neighbours' states, so its weight in the filled states can be too high.", "These states are calculated without spin–orbit coupling, which would split Ba 5p and Te 5p.", "The remaining notes are on the crystal's structure and ground state.", "r²SCAN+rVV10 puts Cu's and Ag's filled d levels too high, so such a compound's gap is typically 0.6 to 1.1 eV too narrow, and can close."], "caution": "Some of these results are doubtful; see the notes after them.", "structure": {"cell": {"a": 9.589, "b": 8.264, "c": 7.206, "beta": 131.65}, "sites": [["Ag", "2a", 0, 0, 0], ["Ag", "2a", 0, 0.3542, 0], ["Ba", "2b", 0, 0.6373, 0.5], ["Si", "2b", 0, 0.1102, 0.5], ["Te", "4c", 0.2089, 0.2832, 0.887], ["S", "4c", 0.1774, 0.9712, 0.4855]], "relaxed_in": "r²SCAN+rVV10", "starting_structure": "a calculated one from the Open Quantum Materials Database"}, "values": {"filled_shells": {"Ag 4d": {"electrons_per_atom": 9.9, "centre_eV": -4.22, "lower_mark_eV": -5.1, "upper_mark_eV": -2.8}, "Ba 5p": {"electrons_per_atom": 6.0, "centre_eV": -13.53, "lower_mark_eV": -14.0, "upper_mark_eV": -12.8}, "Si 3p": {"electrons_per_atom": 2.3, "centre_eV": null, "lower_mark_eV": null, "upper_mark_eV": -3.0}, "Te 5s": {"electrons_per_atom": 1.8, "centre_eV": -11.43, "lower_mark_eV": -12.3, "upper_mark_eV": -7.1}, "Te 5p": {"electrons_per_atom": 4.7, "centre_eV": -2.87, "lower_mark_eV": -5.7, "upper_mark_eV": -1.1}, "S 3p": {"electrons_per_atom": 4.9, "centre_eV": -3.47, "lower_mark_eV": -6.1, "upper_mark_eV": -1.4}}, "shares_within_0.3_eV_of_the_valence_band_top_percent": {"S 3p": 45, "Te 5p": 27, "Ag 4d": 21, "Ba 5d": 1, "Si 3p": 1, "the rest": 5}, "shares_within_0.3_eV_of_the_conduction_band_bottom_percent": {"Ba 5d": 28, "Te 5p": 16, "S 3p": 11, "Si 3p": 3, "Ag 4d": 2, "the rest": 41}, "shares_of_the_highest_filled_state_percent": {"S 3p": 49, "Te 5p": 26, "Ag 4d": 21, "the rest": 4}, "shares_of_the_lowest_empty_state_percent": {"Ba 5d": 32, "Te 5p": 15, "S 3p": 10, "Ag 4d": 2, "Si 3p": 2, "the rest": 40}}, "ground_state": {"method": "r²SCAN+rVV10", "program": "our DFT code", "energy_above_hull_meV_per_atom": 72, "magnetic_order": "none"}, "notes_on_the_results": {"notes": ["Part of Si 3p lies far down, among the s bands, which pull its lower mark down to −13.3 eV, and can pull its centre too, which comes out at −6.72 eV, so neither is given as a value.", "Energies are from the valence-band top, and states are counted down to −12 eV, or −17 for Ba 5p, Si 3p, Te 5s, Te 5p and S 3p. A shell may have gaps between its marks, so its centre is a mean and needn't be a level. Weight in a distant band can pull a mark far out, and the centre too.", "The highest energy at which Ba 5p holds most of the states is −12.82 eV, and the next band begins 0.85 eV above that.", "The rest of the states lies in shells that aren't named, such as most elements' outer s, or in no orbital, as between the atoms. At the conduction-band bottom it is so large that the named shells are a poor description. Most metals' empty p shells aren't projected on, so their neighbours' counts and shares take in part of that weight."]}, "run_times": {"this_property": ["Our DFT code, r²SCAN+rVV10 single point with density of states, 2 runs (8 atoms, 5×5×5 k-mesh, 11×11×11 k-mesh for the density of states): 44 to 56 s each on 16 vCPUs (AMD EPYC).", "Of these, the runs added for the analysis of the shells (methods run: r²SCAN+rVV10) used 12 vCPU-minutes.", "Of these, the runs added for the analysis of the band edges (methods run: r²SCAN+rVV10) used 15 vCPU-minutes.", "A calculation may also rest on runs that weren't added for it."]}}